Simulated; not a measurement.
{"formula": "Ba2Ag6In", "space_group": "P-3m1", "property": "Bader charges", "method": {"name": "r²SCAN, with Bader's analysis of the density", "program": "our DFT code", "known_error": "In our tests on over 100 crystals, our DFT code's and VASP's mean charges of an element differed by 0.01 e in the median, and by about 0.3 e at most, in perchlorates, where our DFT code's match a calculation with all the electrons."}, "notes": ["A Bader charge is not an oxidation state: in a salt it's usually smaller, and in an alloy it also counts how the atoms share the space.", "Our own script averages the atoms' charges, and gives any maximum of the density on a bond between two like atoms of a non-metal or metalloid to those atoms.", "Electrons between the atoms, as in an electride, count as an atom's unless the density has a maximum there."], "values": {"mean_charges_e": {"Ba": 1.24, "Ag": -0.38, "In": -0.2}, "mean_basin_volumes_Å3": {"Ba": 26.8, "Ag": 23.9, "In": 27.3}}, "structure": {"cell": {"a": 6.382, "c": 6.369}, "sites": [["Ba", "2d", "1/3", "2/3", 0.1514], ["Ag", "6i", 0.1807, 0.8193, 0.659], ["In", "1a", 0, 0, 0]], "relaxed_in": "r²SCAN", "starting_structure": "a calculated one from the Alexandria database"}, "ground_state": {"method": "r²SCAN", "program": "our DFT code", "energy_above_hull_meV_per_atom": 57, "magnetic_order": "none"}, "run_times": {"this_property": ["Our DFT code, r²SCAN single point with Bader charges (9 atoms, 486 k-points): 34 s on 4 vCPUs (AMD EPYC)."]}}